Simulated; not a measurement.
{"formula": "LaAlO3", "space_group": "I4/mcm", "property": "phonon spectrum", "method": {"name": "harmonic phonons by finite displacements in r²SCAN", "program": "Our DFT code for the forces and phonopy 4.13 for the interpolation, with our own scripts for the force constants and sums", "known_error": "In our tests of r²SCAN, 11 of 136 crystals with a measured structure had an imaginary mode, and in 7 crystals whose lowest mode was at 20i to 73i cm⁻¹, VASP's lay within 9 cm⁻¹ of it."}, "notes": ["The force constants are from frozen waves at 10 distinct wavevectors, on a superlattice that is at least 15 Å across.", "The LO–TO splitting is from Born charges and ε∞ found by perturbation theory in our DFT code with r²SCAN.", "The zone's boundary is listed only where a wave doubles the cell.", "The dispersion's lines are in the reciprocal axes of the conventional cell, and run from Γ up to the wave that doubles the primitive cell. At ζ = 0 the longitudinal modes have their shift for that direction.", "A negative frequency is an imaginary one.", "Wavevectors q are in the reciprocal axes of the conventional cell.", "The remaining notes are on the crystal's structure and ground state.", "A measured crystal that otherwise matches it is reported with a distortion to a lower symmetry, which the calculated one lacks.", "The gap in r²SCAN is typically 20 to 30% too narrow, by our tests."], "caution": "Some of these results are doubtful; see the notes after them.", "structure": {"cell": {"a": 5.353, "c": 7.608}, "sites": [["La", "4b", 0, 0.5, 0.25], ["Al", "4c", 0, 0, 0], ["O", "4a", 0, 0, 0.25], ["O", "8h", 0.225, 0.725, 0]], "relaxed_in": "r²SCAN", "starting_structure": "a calculated one from the Materials Project"}, "values": {"has_imaginary_modes": true, "most_imaginary_frequency_cm-1": -29, "most_imaginary_at": "Γ", "highest_frequency_cm-1": 769, "optical_frequencies_at_gamma_cm-1": [-29, -29, 144, 144, 149, 150, 171, 171, 178, 313, 313, 328, 424, 424, 425, 465, 467, 476, 476, 478, 492, 492, 494, 646, 646, 649, 769], "frequencies_at_zone_boundary_cm-1": {"q = (1/2, 1/2, 0)": [86, 95, 104, 135, 135, 138, 202, 237, 243, 324, 325, 350, 352, 360, 361, 368, 374, 377, 412, 416, 473, 535, 537, 544, 621, 634, 635, 638, 661, 728], "q = (0, 0, 1)": [95, 100, 100, 126, 127, 127, 232, 241, 241, 314, 314, 344, 344, 355, 362, 366, 384, 384, 417, 417, 473, 530, 530, 541, 624, 639, 639, 640, 664, 723], "q = (1/2, 0, 1/2)": [109, 109, 120, 120, 137, 137, 207, 207, 212, 212, 247, 247, 366, 366, 397, 397, 406, 406, 466, 466, 471, 471, 568, 568, 573, 573, 578, 578, 751, 751]}, "dispersion_cm-1": {"(ζ, 0, 0)": {"ζ = 0": [-29, -29, 0, 0, 0, 144, 144, 149, 150, 171, 178, 272, 313, 313, 328, 424, 425, 465, 467, 476, 476, 478, 492, 492, 494, 590, 646, 649, 727, 769], "ζ = 1/2": [93, 101, 117, 123, 146, 152, 197, 214, 226, 236, 255, 290, 309, 354, 373, 401, 417, 446, 447, 449, 473, 480, 523, 565, 577, 577, 592, 638, 726, 751], "ζ = 1": [95, 100, 100, 126, 127, 127, 232, 241, 241, 314, 314, 344, 344, 355, 362, 366, 384, 384, 417, 417, 473, 530, 530, 541, 624, 639, 639, 640, 664, 723]}, "(ζ, ζ, 0)": {"ζ = 0": [-29, -29, 0, 0, 0, 144, 144, 149, 150, 171, 178, 272, 313, 313, 328, 424, 425, 465, 467, 476, 476, 478, 492, 492, 494, 590, 646, 649, 727, 769], "ζ = 1/4": [64, 85, 100, 124, 136, 139, 149, 202, 203, 209, 231, 314, 330, 340, 341, 419, 422, 428, 436, 436, 469, 513, 520, 521, 539, 600, 640, 644, 707, 759], "ζ = 1/2": [86, 95, 104, 135, 135, 138, 202, 237, 243, 324, 325, 350, 352, 360, 361, 368, 374, 377, 412, 416, 473, 535, 537, 544, 621, 634, 635, 638, 661, 728]}, "(0, 0, ζ)": {"ζ = 0": [-29, -29, 0, 0, 0, 144, 144, 149, 150, 171, 171, 278, 313, 313, 328, 424, 424, 465, 467, 476, 476, 478, 492, 492, 494, 598, 646, 646, 729, 769], "ζ = 1/2": [83, 83, 118, 125, 134, 134, 176, 197, 197, 205, 205, 320, 331, 331, 346, 420, 420, 428, 438, 438, 470, 513, 517, 517, 538, 606, 642, 642, 710, 758], "ζ = 1": [95, 100, 100, 126, 127, 127, 232, 241, 241, 314, 314, 344, 344, 355, 362, 366, 384, 384, 417, 417, 473, 530, 530, 541, 624, 639, 639, 640, 664, 723]}}, "density_of_states": {"bin_width_cm-1": 40, "percent_of_modes": [0, 1, 9, 10, 4, 7, 5, 6, 5, 6, 10, 7, 6, 4, 7, 7, 1, 1, 5, 1], "percent_imaginary": "<0.1"}, "mean_frequency_cm-1": null, "zero_point_energy_meV_per_atom": null, "vibrational_entropy_J_per_K_mol_atoms": null, "isochoric_heat_capacity_J_per_K_mol_atoms": null}, "ground_state": {"method": "r²SCAN", "program": "our DFT code", "energy_above_hull_meV_per_atom": 0, "magnetic_order": "none"}, "notes_on_the_results": {"notes": ["There are imaginary modes at 1 of the 10 wavevectors that were calculated. The lowest calculated mode is 29i cm⁻¹ at Γ. It has 99% of its kinetic energy on O. O moves furthest. So the crystal would distort at 0 K, unless zero-point motion prevents it. Heat can make such a structure stable, which harmonic phonons can't show.", "The optical frequencies at Γ are without the shift of the longitudinal modes, which takes none above the highest.", "The sums over the modes don't count as values, since they need every mode to be real. With every imaginary mode taken as a real one of the same size, the sums over the zone give a mean frequency of 374 cm⁻¹, a zero-point energy of 69.6 meV per atom, and at 298 K an entropy of 18.0 and a heat capacity of 18.7 J/(K·mol of atoms). The lowest gap in the spectrum runs from 649 to 661 cm⁻¹."]}, "run_times": {"this_property": ["Our DFT code, r²SCAN single point, 26 runs: from 9 s (10 atoms, 128 k-points) to 39 s (20 atoms, 64 k-points) on 4 vCPUs (AMD EPYC), summing to 12 min.", "Our DFT code, r²SCAN single point, 30 runs (40 atoms, 32 k-points): 12 to 31 s each on 16 vCPUs (AMD EPYC), summing to 11 min.", "Our DFT code, r²SCAN DFPT permittivity and Born charges with their ground state (10 atoms, 75 k-points, further k-points of its own for the field's response): 22 s on 4 vCPUs (AMD EPYC).", "phonopy, phonon spectrum and thermal properties from given force constants (10 atoms): 3 s on 4 vCPUs (Intel Xeon).", "phonopy, phonon density of states from given force constants (10 atoms): 2 s on 4 vCPUs (Intel Xeon).", "phonopy, phonon dispersion from given force constants (10 atoms): 1 s on 4 vCPUs (Intel Xeon).", "Together these used 3.6 vCPU-hours."]}}